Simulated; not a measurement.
{"formula": "N2TeS2", "space_group": "C2/m", "property": "Bader charges", "method": {"name": "r²SCAN+rVV10, with Bader's analysis of the density", "program": "our DFT code", "known_error": "In our tests on over 100 crystals, our DFT code's and VASP's mean charges of an element differed by 0.01 e in the median, and by about 0.3 e at most, in perchlorates, where our DFT code's match a calculation with all the electrons."}, "notes": ["A Bader charge is not an oxidation state: in a salt it's usually smaller, and in an alloy it also counts how the atoms share the space.", "Our own script averages the atoms' charges, and gives any maximum of the density on a bond between two like atoms of a non-metal or metalloid to those atoms.", "The values leave out spin–orbit coupling.", "The remaining notes are on the crystal's structure and ground state.", "Without spin–orbit coupling, a narrow gap in r²SCAN+rVV10 of a compound of Sb, Te, Hg or Tl can be too wide as well as too narrow."], "values": {"mean_charges_e": {"N": -0.01, "Te": 1.25, "S": -0.62}, "mean_basin_volumes_Å3": {"N": 18.9, "Te": 19.5, "S": 29.5}}, "structure": {"cell": {"a": 6.567, "b": 3.785, "c": 10.066, "beta": 109.91}, "sites": [["N", "4i", 0.4575, 0, 0.5382], ["Te", "2a", 0, 0, 0], ["S", "4i", 0.248, 0, 0.8368]], "relaxed_in": "r²SCAN+rVV10", "starting_structure": "a calculated one from the Alexandria database"}, "ground_state": {"method": "r²SCAN+rVV10", "program": "our DFT code", "energy_above_hull_meV_per_atom": 68, "magnetic_order": "none"}, "run_times": {"this_property": ["Our DFT code, r²SCAN+rVV10 single point with Bader charges (5 atoms, 400 k-points): 16 s on 4 vCPUs (AMD EPYC)."]}}